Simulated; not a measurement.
{"material": "amorphous Dy₂Mg₂O₅ on GaN", "family": "amorphous insulators on GaN and silicon carbide", "design": {"channel": "GaN", "host": "Dy", "guest": "Mg", "share": 0.5, "nitrogen": 0}, "what": "one periodic stack of amorphous Dy₂Mg₂O₅ and GaN(0001), with two interfaces", "formula": "Dy26Ga120Mg26H18N120O74", "method": "Quenched from the melt with the learned potential PET-MAD, and partly relaxed in r²SCAN (our DFT code) with the channel's inner planes held. The barriers use this stack's line-up, HSE06 edges for the channel, and dielectric-dependent PBE0 edges for the vibrating glass. The channel is two mirrored halves, whose backs are capped with hydrogen and face each other across a gap.", "check_against_measurements": {"summary": "Barriers for holes were compared with 18 photoemission values from three groups, mostly of simple oxides on GaN. A change of insulator within one group's values was 0.63 eV off, against 1.03 eV for predicting no change, but among the metal oxides alone it was hardly better than predicting no change. Barriers for electrons failed the same check (1.6 eV off, no better than no change), and oxynitrides, the interface's own dipole and the other properties are unchecked.", "properties": {"barrier for holes": {"bar": "missed, with an error in a change of 0.63 eV, where 0.5 was allowed and predicting no change gives 1.03", "least_change_taken_as_resolved": "0.65 eV"}}, "failed": {"barrier for electrons": "an error in a change of 1.63 eV, against a bar of 0.50 and 1.60 for predicting no change"}}, "known_limit": "Against 12 measured cases on GaN and SiC, ten of this method's conduction edges were within about 0.8 eV, as often high as low. MgO's was about 3 eV too low, and that of an oxide of Al and Ti 1.5 eV too high. So a change in the barrier for electrons between insulators was no better than predicting none. Where our DFT code holds a lanthanide's 4f shell in the core, it uses pslibrary's PAW files with an added f projector. That projector was set by agreement with VASP, so a repeat in VASP isn't wholly independent.", "caveats": ["The learned potential treated Dy as Y. DFT has Dy with its 4f shell in the core, so the edges leave out any 4f levels.", "By our own rule, a cell is partly crystallised if its cations' strongest Bragg peak is over half a perfect crystal's. Glassy ones have 0.15 to 0.4 of it, and some lie between.", "The hybrid's gaps of these glasses can miss those of real films by about 2 eV either way. Silica's is 9.9 eV against a measured 8.9 (Afanas'ev and Stesmans, 2000), and MgO's barriers on GaN are 2.3 eV for holes and 0.1 for electrons, against a measured 1.2 and 2.8 (Supardan and colleagues, 2019)."], "against_photoemission": "This very pair wasn't compared. In the check's MgO on GaN, the insulator's conduction edge over the channel's valence edge is 2.91 eV below one group's measured value, and the barrier for holes is 1.12 eV above one group's measured value. This design may miss by another amount.", "quench_ps": 13.8, "partly_crystallised": false, "strongest_bragg_peak_of_the_cations": 0.397, "barriers_ev": {"electrons": 0.894, "holes": 1.537}, "r2scan_gap_at_one_k_point_ev": 2.204, "largest_force_left_ev_angstrom": 0.022, "structure_from_learned_potential": {"lattice_angstrom": [[9.567, 5.524, 0.0], [-9.567, 5.524, 0.0], [0.0, 0.0, 47.832]], "sites_fractional": [["Ga", 0.0076, 0.5007, 0.5867], ["Ga", 0.1705, 0.8356, 0.5864], ["Ga", 0.002, 0.9993, 0.5865], ["Ga", 0.1706, 0.3326, 0.5868], ["Ga", 0.3394, 0.6675, 0.5868], ["Ga", 0.3351, 0.1657, 0.5856], ["Ga", 0.5063, 0.5009, 0.587], ["Ga", 0.6685, 0.8329, 0.5876], ["Ga", 0.5028, 0.0004, 0.5877], ["Ga", 0.6688, 0.3337, 0.5862], ["Ga", 0.8387, 0.6705, 0.5873], ["Ga", 0.8352, 0.1668, 0.5872], ["N", 0.172, 0.668, 0.5735], ["N", 0.3374, 0.9998, 0.5729], ["N", 0.168, 0.1659, 0.5728], ["N", 0.3381, 0.5003, 0.5737], ["N", 0.5037, 0.8347, 0.5735], ["N", 0.5029, 0.3339, 0.5729], ["N", 0.6712, 0.6681, 0.5735], ["N", 0.8345, 0.9997, 0.5737], ["N", 0.6687, 0.1669, 0.5735], ["N", 0.8386, 0.5017, 0.5743], ["N", 0.0034, 0.8338, 0.573], ["N", 0.003, 0.3327, 0.5735], ["Ga", 0.1675, 0.6669, 0.5325], ["Ga", 0.334, 0.9999, 0.5323], ["Ga", 0.1664, 0.1664, 0.5323], ["Ga", 0.3341, 0.5001, 0.5326], ["Ga", 0.5005, 0.8339, 0.5326], ["Ga", 0.5004, 0.3336, 0.5322], ["Ga", 0.6673, 0.6671, 0.5326], ["Ga", 0.8329, 0.9997, 0.5327], ["Ga", 0.6668, 0.1666, 0.5326], ["Ga", 0.8344, 0.5007, 0.5328], ["Ga", 0.0004, 0.8335, 0.5323], ["Ga", 0.0004, 0.333, 0.5325], ["N", 0.0, 0.5, 0.5189], ["N", 0.1667, 0.8333, 0.5189], ["N", 0.0, 0.0, 0.5189], ["N", 0.1667, 0.3333, 0.5189], ["N", 0.3333, 0.6667, 0.5189], ["N", 0.3333, 0.1667, 0.5189], ["N", 0.5, 0.5, 0.5189], ["N", 0.6667, 0.8333, 0.5189], ["N", 0.5, 0.0, 0.5189], ["N", 0.6667, 0.3333, 0.5189], ["N", 0.8333, 0.6667, 0.5189], ["N", 0.8333, 0.1667, 0.5189], ["Ga", 0.0, 0.5, 0.478], ["Ga", 0.1667, 0.8333, 0.478], ["Ga", 0.0, 0.0, 0.478], ["Ga", 0.1667, 0.3333, 0.478], ["Ga", 0.3333, 0.6667, 0.478], ["Ga", 0.3333, 0.1667, 0.478], ["Ga", 0.5, 0.5, 0.478], ["Ga", 0.6667, 0.8333, 0.478], ["Ga", 0.5, 0.0, 0.478], ["Ga", 0.6667, 0.3333, 0.478], ["Ga", 0.8333, 0.6667, 0.478], ["Ga", 0.8333, 0.1667, 0.478], ["N", 0.1667, 0.6667, 0.4646], ["N", 0.3333, 1.0, 0.4646], ["N", 0.1667, 0.1667, 0.4646], ["N", 0.3333, 0.5, 0.4646], ["N", 0.5, 0.8333, 0.4646], ["N", 0.5, 0.3333, 0.4646], ["N", 0.6667, 0.6667, 0.4646], ["N", 0.8333, 1.0, 0.4646], ["N", 0.6667, 0.1667, 0.4646], ["N", 0.8333, 0.5, 0.4646], ["N", 0.0, 0.8333, 0.4646], ["N", 1.0, 0.3333, 0.4646], ["Ga", 0.1667, 0.6667, 0.4237], ["Ga", 0.3333, 1.0, 0.4237], ["Ga", 0.1667, 0.1667, 0.4237], ["Ga", 0.3333, 0.5, 0.4237], ["Ga", 0.5, 0.8333, 0.4237], ["Ga", 0.5, 0.3333, 0.4237], ["Ga", 0.6667, 0.6667, 0.4237], ["Ga", 0.8333, 1.0, 0.4237], ["Ga", 0.6667, 0.1667, 0.4237], ["Ga", 0.8333, 0.5, 0.4237], ["Ga", 0.0, 0.8333, 0.4237], ["Ga", 1.0, 0.3333, 0.4237], ["N", 0.0, 0.5, 0.4103], ["N", 0.1667, 0.8333, 0.4103], ["N", 0.0, 0.0, 0.4103], ["N", 0.1667, 0.3333, 0.4103], ["N", 0.3333, 0.6667, 0.4103], ["N", 0.3333, 0.1667, 0.4103], ["N", 0.5, 0.5, 0.4103], ["N", 0.6667, 0.8333, 0.4103], ["N", 0.5, 0.0, 0.4103], ["N", 0.6667, 0.3333, 0.4103], ["N", 0.8333, 0.6667, 0.4103], ["N", 0.8333, 0.1667, 0.4103], ["Ga", 0.0, 0.5, 0.3694], ["Ga", 0.1667, 0.8333, 0.3694], ["Ga", 0.0, 0.0, 0.3694], ["Ga", 0.1667, 0.3333, 0.3694], ["Ga", 0.3333, 0.6667, 0.3694], ["Ga", 0.3333, 0.1667, 0.3694], ["Ga", 0.5, 0.5, 0.3694], ["Ga", 0.6667, 0.8333, 0.3694], ["Ga", 0.5, 0.0, 0.3694], ["Ga", 0.6667, 0.3333, 0.3694], ["Ga", 0.8333, 0.6667, 0.3694], ["Ga", 0.8333, 0.1667, 0.3694], ["N", 0.1667, 0.6667, 0.356], ["N", 0.3333, 1.0, 0.356], ["N", 0.1667, 0.1667, 0.356], ["N", 0.3333, 0.5, 0.356], ["N", 0.5, 0.8333, 0.356], ["N", 0.5, 0.3333, 0.356], ["N", 0.6667, 0.6667, 0.356], ["N", 0.8333, 1.0, 0.356], ["N", 0.6667, 0.1667, 0.356], ["N", 0.8333, 0.5, 0.356], ["N", 0.0, 0.8333, 0.356], ["N", 1.0, 0.3333, 0.356], ["H", 0.3333, 1.0, 0.3347], ["H", 0.1667, 0.1667, 0.3347], ["H", 0.3333, 0.5, 0.3347], ["H", 0.5, 0.8333, 0.3347], ["H", 0.6667, 0.6667, 0.3347], ["H", 0.6667, 0.1667, 0.3347], ["H", 0.8333, 0.5, 0.3347], ["H", 0.0, 0.8333, 0.3347], ["H", 1.0, 0.3333, 0.3347], ["Ga", 0.001, 0.5036, 0.9994], ["Ga", 0.1669, 0.8345, 0.999], ["Ga", 0.0013, 0.0048, 0.9997], ["Ga", 0.1671, 0.3348, 0.0011], ["Ga", 0.3401, 0.667, 0.0004], ["Ga", 0.33, 0.1665, 0.001], ["Ga", 0.5057, 0.5001, 0.002], ["Ga", 0.6672, 0.8334, 0.9995], ["Ga", 0.4965, 0.0002, 0.9998], ["Ga", 0.6665, 0.3333, 0.0008], ["Ga", 0.8322, 0.6688, 0.9995], ["Ga", 0.8295, 0.1641, 0.9997], ["N", 0.1705, 0.6683, 0.0126], ["N", 0.3308, 0.9985, 0.0137], ["N", 0.1647, 0.168, 0.0143], ["N", 0.3361, 0.4997, 0.0139], ["N", 0.502, 0.8359, 0.0132], ["N", 0.4995, 0.3304, 0.0144], ["N", 0.6688, 0.6699, 0.0142], ["N", 0.8338, 0.001, 0.0134], ["N", 0.6655, 0.1659, 0.0134], ["N", 0.834, 0.5027, 0.0132], ["N", 0.0006, 0.836, 0.0125], ["N", 0.9973, 0.3341, 0.0127], ["Ga", 0.1672, 0.6669, 0.0538], ["Ga", 0.3329, 0.9992, 0.0542], ["Ga", 0.1663, 0.1665, 0.0546], ["Ga", 0.3338, 0.5001, 0.0545], ["Ga", 0.5008, 0.834, 0.054], ["Ga", 0.4999, 0.3326, 0.0547], ["Ga", 0.6677, 0.6678, 0.0545], ["Ga", 0.8336, 0.0001, 0.0541], ["Ga", 0.6665, 0.1664, 0.0542], ["Ga", 0.8335, 0.5005, 0.054], ["Ga", 0.0004, 0.8338, 0.0537], ["Ga", 0.9993, 0.3332, 0.0539], ["N", 0.0, 0.5, 0.0677], ["N", 0.1667, 0.8333, 0.0677], ["N", 0.0, 0.0, 0.0677], ["N", 0.1667, 0.3333, 0.0677], ["N", 0.3333, 0.6667, 0.0677], ["N", 0.3333, 0.1667, 0.0677], ["N", 0.5, 0.5, 0.0677], ["N", 0.6667, 0.8333, 0.0677], ["N", 0.5, 0.0, 0.0677], ["N", 0.6667, 0.3333, 0.0677], ["N", 0.8333, 0.6667, 0.0677], ["N", 0.8333, 0.1667, 0.0677], ["Ga", 0.0, 0.5, 0.1086], ["Ga", 0.1667, 0.8333, 0.1086], ["Ga", 0.0, 0.0, 0.1086], ["Ga", 0.1667, 0.3333, 0.1086], ["Ga", 0.3333, 0.6667, 0.1086], ["Ga", 0.3333, 0.1667, 0.1086], ["Ga", 0.5, 0.5, 0.1086], ["Ga", 0.6667, 0.8333, 0.1086], ["Ga", 0.5, 0.0, 0.1086], ["Ga", 0.6667, 0.3333, 0.1086], ["Ga", 0.8333, 0.6667, 0.1086], ["Ga", 0.8333, 0.1667, 0.1086], ["N", 0.1667, 0.6667, 0.122], ["N", 0.3333, 1.0, 0.122], ["N", 0.1667, 0.1667, 0.122], ["N", 0.3333, 0.5, 0.122], ["N", 0.5, 0.8333, 0.122], ["N", 0.5, 0.3333, 0.122], ["N", 0.6667, 0.6667, 0.122], ["N", 0.8333, 1.0, 0.122], ["N", 0.6667, 0.1667, 0.122], ["N", 0.8333, 0.5, 0.122], ["N", 0.0, 0.8333, 0.122], ["N", 1.0, 0.3333, 0.122], ["Ga", 0.1667, 0.6667, 0.1629], ["Ga", 0.3333, 1.0, 0.1629], ["Ga", 0.1667, 0.1667, 0.1629], ["Ga", 0.3333, 0.5, 0.1629], ["Ga", 0.5, 0.8333, 0.1629], ["Ga", 0.5, 0.3333, 0.1629], ["Ga", 0.6667, 0.6667, 0.1629], ["Ga", 0.8333, 1.0, 0.1629], ["Ga", 0.6667, 0.1667, 0.1629], ["Ga", 0.8333, 0.5, 0.1629], ["Ga", 0.0, 0.8333, 0.1629], ["Ga", 1.0, 0.3333, 0.1629], ["N", 0.0, 0.5, 0.1763], ["N", 0.1667, 0.8333, 0.1763], ["N", 0.0, 0.0, 0.1763], ["N", 0.1667, 0.3333, 0.1763], ["N", 0.3333, 0.6667, 0.1763], ["N", 0.3333, 0.1667, 0.1763], ["N", 0.5, 0.5, 0.1763], ["N", 0.6667, 0.8333, 0.1763], ["N", 0.5, 0.0, 0.1763], ["N", 0.6667, 0.3333, 0.1763], ["N", 0.8333, 0.6667, 0.1763], ["N", 0.8333, 0.1667, 0.1763], ["Ga", 0.0, 0.5, 0.2172], ["Ga", 0.1667, 0.8333, 0.2172], ["Ga", 0.0, 0.0, 0.2172], ["Ga", 0.1667, 0.3333, 0.2172], ["Ga", 0.3333, 0.6667, 0.2172], ["Ga", 0.3333, 0.1667, 0.2172], ["Ga", 0.5, 0.5, 0.2172], ["Ga", 0.6667, 0.8333, 0.2172], ["Ga", 0.5, 0.0, 0.2172], ["Ga", 0.6667, 0.3333, 0.2172], ["Ga", 0.8333, 0.6667, 0.2172], ["Ga", 0.8333, 0.1667, 0.2172], ["N", 0.1667, 0.6667, 0.2306], ["N", 0.3333, 1.0, 0.2306], ["N", 0.1667, 0.1667, 0.2306], ["N", 0.3333, 0.5, 0.2306], ["N", 0.5, 0.8333, 0.2306], ["N", 0.5, 0.3333, 0.2306], ["N", 0.6667, 0.6667, 0.2306], ["N", 0.8333, 1.0, 0.2306], ["N", 0.6667, 0.1667, 0.2306], ["N", 0.8333, 0.5, 0.2306], ["N", 0.0, 0.8333, 0.2306], ["N", 1.0, 0.3333, 0.2306], ["H", 0.3333, 1.0, 0.2519], ["H", 0.1667, 0.1667, 0.2519], ["H", 0.3333, 0.5, 0.2519], ["H", 0.5, 0.8333, 0.2519], ["H", 0.6667, 0.6667, 0.2519], ["H", 0.6667, 0.1667, 0.2519], ["H", 0.8333, 0.5, 0.2519], ["H", 0.0, 0.8333, 0.2519], ["H", 1.0, 0.3333, 0.2519], ["Mg", 0.5033, 0.8383, 0.6464], ["O", 0.4559, 0.9026, 0.8908], ["Dy", 0.227, 0.8595, 0.8896], ["O", 0.2181, 0.2478, 0.7296], ["Dy", 0.852, 0.5048, 0.6484], ["O", 0.5448, 0.3545, 0.7291], ["O", 0.1682, 0.473, 0.6776], ["Dy", 0.1707, 0.6388, 0.7015], ["O", 0.6692, 0.3345, 0.962], ["O", 0.3718, 0.0355, 0.7303], ["O", 0.8328, 0.1704, 0.626], ["O", 0.6562, 0.1612, 0.7344], ["Mg", 0.199, 0.6768, 0.9486], ["Dy", 0.9024, 0.1426, 0.8729], ["Mg", 0.6804, 0.6725, 0.6461], ["Mg", 0.5737, 0.092, 0.8751], ["Dy", 0.2063, 0.8988, 0.7594], ["O", 0.2934, 0.0658, 0.9078], ["Dy", 0.4669, 0.2729, 0.817], ["O", 0.1497, 0.6508, 0.9087], ["O", 0.8396, 0.5502, 0.7423], ["O", 0.8901, 0.1, 0.733], ["Mg", 0.7976, 0.1646, 0.7588], ["O", 0.0031, 0.9954, 0.6251], ["O", 0.68, 0.8448, 0.9612], ["Mg", 0.4949, 0.3173, 0.642], ["O", 0.6464, 0.9415, 0.6794], ["Mg", 0.9911, 0.2084, 0.8028], ["O", 0.3109, 0.1497, 0.9633], ["O", 0.8309, 0.318, 0.6715], ["O", 0.7637, 0.9223, 0.9019], ["Mg", 0.1897, 0.6859, 0.6413], ["Dy", 0.8406, 0.0037, 0.6521], ["Mg", 0.0092, 0.3311, 0.6468], ["Mg", 0.8423, 0.8477, 0.944], ["O", 0.5228, 0.5008, 0.6258], ["O", 0.0826, 0.1148, 0.787], ["O", 0.8257, 0.1578, 0.9601], ["Dy", 0.6431, 0.527, 0.764], ["O", 0.9863, 0.2874, 0.9101], ["Dy", 0.7558, 0.3618, 0.7109], ["O", 0.1756, 0.8381, 0.6251], ["O", 0.5927, 0.2341, 0.8505], ["Dy", 0.0007, 0.5278, 0.7628], ["O", 0.8197, 0.5102, 0.9153], ["O", 0.8618, 0.4614, 0.8436], ["O", 0.0266, 0.1791, 0.6697], ["O", 0.7008, 0.0537, 0.853], ["O", 0.533, 0.6288, 0.6791], ["O", 0.4949, 0.0076, 0.9612], ["Mg", 0.131, 0.4728, 0.8951], ["Mg", 0.168, 0.1567, 0.644], ["O", 0.6668, 0.3342, 0.6253], ["Dy", 0.3455, 0.4967, 0.6519], ["O", 0.5243, 0.3711, 0.9119], ["O", 0.1684, 0.337, 0.9626], ["O", 0.7253, 0.5152, 0.6838], ["Dy", 0.9187, 0.6595, 0.8269], ["Dy", 0.0574, 0.2746, 0.7096], ["O", 0.7423, 0.6388, 0.8023], ["O", 0.341, 0.8094, 0.6756], ["O", 0.0271, 0.6773, 0.6767], ["O", 0.4386, 0.4026, 0.7851], ["Dy", 0.3065, 0.1528, 0.7018], ["Dy", 0.632, 0.9739, 0.9352], ["Mg", 0.6682, 0.7946, 0.699], ["O", 0.0014, 0.8457, 0.917], ["Mg", 0.5377, 0.4676, 0.6968], ["Dy", 0.5086, 0.001, 0.7017], ["O", 0.6032, 0.7708, 0.8411], ["Dy", 0.4783, 0.1758, 0.937], ["O", 0.3284, 0.1022, 0.785], ["Dy", 0.7735, 0.2676, 0.8218], ["Dy", 0.6963, 0.4342, 0.876], ["O", 0.8338, 0.8203, 0.6752], ["Dy", 0.3509, 0.2939, 0.8815], ["Mg", 0.2684, 0.2422, 0.7683], ["O", 0.642, 0.2976, 0.789], ["O", 0.8237, 0.6741, 0.9607], ["Mg", 0.6693, 0.1771, 0.6451], ["O", 0.0284, 0.5062, 0.6259], ["O", 0.6623, 0.8263, 0.6266], ["O", 0.381, 0.3327, 0.673], ["O", 0.2822, 0.1551, 0.8457], ["O", 0.1829, 0.0118, 0.6695], ["O", 0.0075, 0.5248, 0.9606], ["O", 0.1552, 0.8215, 0.9598], ["Dy", 0.8958, 0.8408, 0.8788], ["O", 0.9344, 0.9925, 0.8451], ["O", 0.0021, 0.0173, 0.96], ["Mg", 0.6136, 0.6103, 0.834], ["O", 0.0765, 0.834, 0.8566], ["Mg", 0.5892, 0.8568, 0.8732], ["O", 0.3476, 0.6712, 0.6261], ["O", 0.9771, 0.2768, 0.8395], ["O", 0.0394, 0.8951, 0.736], ["O", 0.194, 0.7024, 0.7457], ["Mg", 0.1563, 0.9911, 0.9427], ["Mg", 0.5156, 0.1922, 0.7558], ["O", 0.5221, 0.4975, 0.9641], ["O", 0.7258, 0.741, 0.735], ["Mg", 0.0244, 0.85, 0.6473], ["O", 0.3483, 0.6571, 0.9615], ["O", 0.5052, 0.1489, 0.6737], ["O", 0.7971, 0.0429, 0.7904], ["O", 0.7728, 0.6464, 0.8609], ["O", 0.2827, 0.4355, 0.898], ["O", 0.0753, 0.7979, 0.7965], ["Mg", 0.3352, 0.0045, 0.6452], ["Dy", 0.898, 0.9513, 0.7579], ["Mg", 0.7426, 0.9393, 0.8246], ["Mg", 0.9692, 0.6709, 0.9369], ["Dy", 0.1276, 0.002, 0.8208], ["Dy", 0.8442, 0.3434, 0.9354], ["O", 0.9915, 0.4288, 0.7246], ["O", 0.3353, 0.1632, 0.6239], ["Mg", 0.0071, 0.1886, 0.9453], ["Mg", 0.6702, 0.4965, 0.9426], ["Dy", 0.8949, 0.722, 0.7084], ["O", 0.5093, 0.4293, 0.852], ["Dy", 0.354, 0.4826, 0.9417], ["O", 0.9281, 0.3277, 0.7836], ["O", 0.1746, 0.3292, 0.6254], ["O", 0.5059, 0.0015, 0.6268], ["O", 0.6631, 0.1743, 0.911], ["O", 0.8475, 0.6801, 0.6264]]}, "structure_after_r2scan": {"lattice_angstrom": [[9.567, 5.524, 0.0], [-9.567, 5.524, 0.0], [0.0, 0.0, 47.832]], "sites_fractional": [["Ga", 0.0049, 0.4999, 0.5865], ["Ga", 0.168, 0.8347, 0.5862], ["Ga", 0.9997, 0.9985, 0.5864], ["Ga", 0.1679, 0.3317, 0.5866], ["Ga", 0.3369, 0.667, 0.5866], ["Ga", 0.3331, 0.1656, 0.5855], ["Ga", 0.5037, 0.5, 0.5871], ["Ga", 0.6659, 0.8319, 0.5874], ["Ga", 0.5002, 0.9995, 0.5875], ["Ga", 0.6657, 0.3323, 0.586], ["Ga", 0.836, 0.6699, 0.5871], ["Ga", 0.8327, 0.1661, 0.5868], ["N", 0.1698, 0.6674, 0.5733], ["N", 0.3352, 0.9995, 0.5729], ["N", 0.1659, 0.1652, 0.5728], ["N", 0.336, 0.4998, 0.5737], ["N", 0.5014, 0.8342, 0.5734], ["N", 0.5007, 0.3336, 0.5727], ["N", 0.6687, 0.6673, 0.5734], ["N", 0.8324, 0.999, 0.5736], ["N", 0.6663, 0.1659, 0.5733], ["N", 0.8361, 0.5009, 0.5742], ["N", 0.0014, 0.8333, 0.5729], ["N", 0.0007, 0.3321, 0.5733], ["Ga", 0.1673, 0.6669, 0.5325], ["Ga", 0.3339, 0.9999, 0.5324], ["Ga", 0.1664, 0.1665, 0.5323], ["Ga", 0.3339, 0.5, 0.5327], ["Ga", 0.5004, 0.8338, 0.5327], ["Ga", 0.5001, 0.3337, 0.5322], ["Ga", 0.667, 0.6669, 0.5327], ["Ga", 0.833, 0.9997, 0.5327], ["Ga", 0.6664, 0.1662, 0.5326], ["Ga", 0.8338, 0.5005, 0.5328], ["Ga", 0.0001, 0.8334, 0.5323], ["Ga", 0.0, 0.333, 0.5325], ["N", 0.0, 0.5, 0.5189], ["N", 0.1667, 0.8333, 0.5189], ["N", 0.0, 0.0, 0.5189], ["N", 0.1667, 0.3333, 0.5189], ["N", 0.3333, 0.6667, 0.5189], ["N", 0.3333, 0.1667, 0.5189], ["N", 0.5, 0.5, 0.5189], ["N", 0.6667, 0.8333, 0.5189], ["N", 0.5, 0.0, 0.5189], ["N", 0.6667, 0.3333, 0.5189], ["N", 0.8333, 0.6667, 0.5189], ["N", 0.8333, 0.1667, 0.5189], ["Ga", 0.0, 0.5, 0.478], ["Ga", 0.1667, 0.8333, 0.478], ["Ga", 0.0, 0.0, 0.478], ["Ga", 0.1667, 0.3333, 0.478], ["Ga", 0.3333, 0.6667, 0.478], ["Ga", 0.3333, 0.1667, 0.478], ["Ga", 0.5, 0.5, 0.478], ["Ga", 0.6667, 0.8333, 0.478], ["Ga", 0.5, 0.0, 0.478], ["Ga", 0.6667, 0.3333, 0.478], ["Ga", 0.8333, 0.6667, 0.478], ["Ga", 0.8333, 0.1667, 0.478], ["N", 0.1667, 0.6667, 0.4646], ["N", 0.3333, 1.0, 0.4646], ["N", 0.1667, 0.1667, 0.4646], ["N", 0.3333, 0.5, 0.4646], ["N", 0.5, 0.8333, 0.4646], ["N", 0.5, 0.3333, 0.4646], ["N", 0.6667, 0.6667, 0.4646], ["N", 0.8333, 1.0, 0.4646], ["N", 0.6667, 0.1667, 0.4646], ["N", 0.8333, 0.5, 0.4646], ["N", 0.0, 0.8333, 0.4646], ["N", 1.0, 0.3333, 0.4646], ["Ga", 0.1667, 0.6667, 0.4237], ["Ga", 0.3333, 1.0, 0.4237], ["Ga", 0.1667, 0.1667, 0.4237], ["Ga", 0.3333, 0.5, 0.4237], ["Ga", 0.5, 0.8333, 0.4237], ["Ga", 0.5, 0.3333, 0.4237], ["Ga", 0.6667, 0.6667, 0.4237], ["Ga", 0.8333, 1.0, 0.4237], ["Ga", 0.6667, 0.1667, 0.4237], ["Ga", 0.8333, 0.5, 0.4237], ["Ga", 0.0, 0.8333, 0.4237], ["Ga", 1.0, 0.3333, 0.4237], ["N", 0.0, 0.5, 0.4103], ["N", 0.1667, 0.8333, 0.4103], ["N", 0.0, 0.0, 0.4103], ["N", 0.1667, 0.3333, 0.4103], ["N", 0.3333, 0.6667, 0.4103], ["N", 0.3333, 0.1667, 0.4103], ["N", 0.5, 0.5, 0.4103], ["N", 0.6667, 0.8333, 0.4103], ["N", 0.5, 0.0, 0.4103], ["N", 0.6667, 0.3333, 0.4103], ["N", 0.8333, 0.6667, 0.4103], ["N", 0.8333, 0.1667, 0.4103], ["Ga", 0.0, 0.5, 0.3694], ["Ga", 0.1667, 0.8333, 0.3694], ["Ga", 0.0, 0.0, 0.3694], ["Ga", 0.1667, 0.3333, 0.3694], ["Ga", 0.3333, 0.6667, 0.3694], ["Ga", 0.3333, 0.1667, 0.3694], ["Ga", 0.5, 0.5, 0.3694], ["Ga", 0.6667, 0.8333, 0.3694], ["Ga", 0.5, 0.0, 0.3694], ["Ga", 0.6667, 0.3333, 0.3694], ["Ga", 0.8333, 0.6667, 0.3694], ["Ga", 0.8333, 0.1667, 0.3694], ["N", 0.1667, 0.6667, 0.356], ["N", 0.3333, 1.0, 0.356], ["N", 0.1667, 0.1667, 0.356], ["N", 0.3333, 0.5, 0.356], ["N", 0.5, 0.8333, 0.356], ["N", 0.5, 0.3333, 0.356], ["N", 0.6667, 0.6667, 0.356], ["N", 0.8333, 1.0, 0.356], ["N", 0.6667, 0.1667, 0.356], ["N", 0.8333, 0.5, 0.356], ["N", 0.0, 0.8333, 0.356], ["N", 1.0, 0.3333, 0.356], ["H", 0.3333, 1.0, 0.3347], ["H", 0.1667, 0.1667, 0.3347], ["H", 0.3333, 0.5, 0.3347], ["H", 0.5, 0.8333, 0.3347], ["H", 0.6667, 0.6667, 0.3347], ["H", 0.6667, 0.1667, 0.3347], ["H", 0.8333, 0.5, 0.3347], ["H", 0.0, 0.8333, 0.3347], ["H", 1.0, 0.3333, 0.3347], ["Ga", 0.9984, 0.5021, 0.9988], ["Ga", 0.1643, 0.8349, 0.9985], ["Ga", 0.0005, 0.0067, 0.0001], ["Ga", 0.1662, 0.3351, 0.0011], ["Ga", 0.338, 0.6677, 0.9999], ["Ga", 0.3291, 0.1664, 0.0008], ["Ga", 0.5041, 0.5003, 0.0018], ["Ga", 0.6666, 0.8329, 0.9997], ["Ga", 0.4946, 0.9996, 0.9991], ["Ga", 0.6634, 0.3317, 0.0003], ["Ga", 0.8306, 0.6661, 0.9998], ["Ga", 0.8282, 0.1648, 1.0], ["N", 0.1679, 0.6682, 0.0121], ["N", 0.3295, 0.9979, 0.0134], ["N", 0.1646, 0.1689, 0.0144], ["N", 0.3349, 0.5008, 0.0136], ["N", 0.5011, 0.8357, 0.0128], ["N", 0.4983, 0.3307, 0.0142], ["N", 0.6679, 0.6693, 0.0142], ["N", 0.8324, 0.0016, 0.0134], ["N", 0.6633, 0.1651, 0.0132], ["N", 0.8317, 0.5, 0.0131], ["N", 0.9985, 0.8362, 0.0124], ["N", 0.9963, 0.3341, 0.0126], ["Ga", 0.1669, 0.6672, 0.0535], ["Ga", 0.3328, 0.9993, 0.054], ["Ga", 0.1664, 0.1668, 0.0547], ["Ga", 0.3336, 0.5003, 0.0544], ["Ga", 0.5004, 0.834, 0.0539], ["Ga", 0.4998, 0.3326, 0.0546], ["Ga", 0.6673, 0.6676, 0.0546], ["Ga", 0.8333, 0.0002, 0.0542], ["Ga", 0.666, 0.1662, 0.0541], ["Ga", 0.8332, 0.5001, 0.054], ["Ga", 0.0001, 0.8339, 0.0537], ["Ga", 0.9992, 0.3335, 0.0539], ["N", 0.0, 0.5, 0.0677], ["N", 0.1667, 0.8333, 0.0677], ["N", 0.0, 0.0, 0.0677], ["N", 0.1667, 0.3333, 0.0677], ["N", 0.3333, 0.6667, 0.0677], ["N", 0.3333, 0.1667, 0.0677], ["N", 0.5, 0.5, 0.0677], ["N", 0.6667, 0.8333, 0.0677], ["N", 0.5, 0.0, 0.0677], ["N", 0.6667, 0.3333, 0.0677], ["N", 0.8333, 0.6667, 0.0677], ["N", 0.8333, 0.1667, 0.0677], ["Ga", 0.0, 0.5, 0.1086], ["Ga", 0.1667, 0.8333, 0.1086], ["Ga", 0.0, 0.0, 0.1086], ["Ga", 0.1667, 0.3333, 0.1086], ["Ga", 0.3333, 0.6667, 0.1086], ["Ga", 0.3333, 0.1667, 0.1086], ["Ga", 0.5, 0.5, 0.1086], ["Ga", 0.6667, 0.8333, 0.1086], ["Ga", 0.5, 0.0, 0.1086], ["Ga", 0.6667, 0.3333, 0.1086], ["Ga", 0.8333, 0.6667, 0.1086], ["Ga", 0.8333, 0.1667, 0.1086], ["N", 0.1667, 0.6667, 0.122], ["N", 0.3333, 1.0, 0.122], ["N", 0.1667, 0.1667, 0.122], ["N", 0.3333, 0.5, 0.122], ["N", 0.5, 0.8333, 0.122], ["N", 0.5, 0.3333, 0.122], ["N", 0.6667, 0.6667, 0.122], ["N", 0.8333, 1.0, 0.122], ["N", 0.6667, 0.1667, 0.122], ["N", 0.8333, 0.5, 0.122], ["N", 0.0, 0.8333, 0.122], ["N", 1.0, 0.3333, 0.122], ["Ga", 0.1667, 0.6667, 0.1629], ["Ga", 0.3333, 1.0, 0.1629], ["Ga", 0.1667, 0.1667, 0.1629], ["Ga", 0.3333, 0.5, 0.1629], ["Ga", 0.5, 0.8333, 0.1629], ["Ga", 0.5, 0.3333, 0.1629], ["Ga", 0.6667, 0.6667, 0.1629], ["Ga", 0.8333, 1.0, 0.1629], ["Ga", 0.6667, 0.1667, 0.1629], ["Ga", 0.8333, 0.5, 0.1629], ["Ga", 0.0, 0.8333, 0.1629], ["Ga", 1.0, 0.3333, 0.1629], ["N", 0.0, 0.5, 0.1763], ["N", 0.1667, 0.8333, 0.1763], ["N", 0.0, 0.0, 0.1763], ["N", 0.1667, 0.3333, 0.1763], ["N", 0.3333, 0.6667, 0.1763], ["N", 0.3333, 0.1667, 0.1763], ["N", 0.5, 0.5, 0.1763], ["N", 0.6667, 0.8333, 0.1763], ["N", 0.5, 0.0, 0.1763], ["N", 0.6667, 0.3333, 0.1763], ["N", 0.8333, 0.6667, 0.1763], ["N", 0.8333, 0.1667, 0.1763], ["Ga", 0.0, 0.5, 0.2172], ["Ga", 0.1667, 0.8333, 0.2172], ["Ga", 0.0, 0.0, 0.2172], ["Ga", 0.1667, 0.3333, 0.2172], ["Ga", 0.3333, 0.6667, 0.2172], ["Ga", 0.3333, 0.1667, 0.2172], ["Ga", 0.5, 0.5, 0.2172], ["Ga", 0.6667, 0.8333, 0.2172], ["Ga", 0.5, 0.0, 0.2172], ["Ga", 0.6667, 0.3333, 0.2172], ["Ga", 0.8333, 0.6667, 0.2172], ["Ga", 0.8333, 0.1667, 0.2172], ["N", 0.1667, 0.6667, 0.2306], ["N", 0.3333, 1.0, 0.2306], ["N", 0.1667, 0.1667, 0.2306], ["N", 0.3333, 0.5, 0.2306], ["N", 0.5, 0.8333, 0.2306], ["N", 0.5, 0.3333, 0.2306], ["N", 0.6667, 0.6667, 0.2306], ["N", 0.8333, 1.0, 0.2306], ["N", 0.6667, 0.1667, 0.2306], ["N", 0.8333, 0.5, 0.2306], ["N", 0.0, 0.8333, 0.2306], ["N", 1.0, 0.3333, 0.2306], ["H", 0.3333, 1.0, 0.2519], ["H", 0.1667, 0.1667, 0.2519], ["H", 0.3333, 0.5, 0.2519], ["H", 0.5, 0.8333, 0.2519], ["H", 0.6667, 0.6667, 0.2519], ["H", 0.6667, 0.1667, 0.2519], ["H", 0.8333, 0.5, 0.2519], ["H", 0.0, 0.8333, 0.2519], ["H", 1.0, 0.3333, 0.2519], ["Mg", 0.4964, 0.8361, 0.6462], ["O", 0.415, 0.9027, 0.8841], ["Dy", 0.1994, 0.8601, 0.8882], ["O", 0.1982, 0.2455, 0.7291], ["Dy", 0.8435, 0.5017, 0.6479], ["O", 0.5217, 0.348, 0.728], ["O", 0.1558, 0.4724, 0.6771], ["Dy", 0.1559, 0.6364, 0.7015], ["O", 0.659, 0.3283, 0.9613], ["O", 0.3525, 0.03, 0.7298], ["O", 0.827, 0.1681, 0.6256], ["O", 0.6359, 0.1561, 0.734], ["Mg", 0.1911, 0.6778, 0.9481], ["Dy", 0.8693, 0.1411, 0.8718], ["Mg", 0.6726, 0.6692, 0.6461], ["Mg", 0.5491, 0.0939, 0.8735], ["Dy", 0.1855, 0.8958, 0.7592], ["O", 0.2768, 0.0679, 0.9075], ["Dy", 0.4422, 0.275, 0.8164], ["O", 0.1285, 0.6506, 0.9086], ["O", 0.8146, 0.54, 0.741], ["O", 0.8692, 0.0871, 0.7315], ["Mg", 0.7755, 0.1509, 0.7571], ["O", 0.9971, 0.9935, 0.6249], ["O", 0.6838, 0.8447, 0.9612], ["Mg", 0.4896, 0.3156, 0.6428], ["O", 0.6364, 0.9437, 0.6786], ["Mg", 0.9605, 0.2004, 0.802], ["O", 0.308, 0.148, 0.9632], ["O", 0.8207, 0.3144, 0.6712], ["O", 0.7295, 0.9227, 0.898], ["Mg", 0.1833, 0.6835, 0.6415], ["Dy", 0.8336, 0.0011, 0.6517], ["Mg", 0.0016, 0.3289, 0.6466], ["Mg", 0.8464, 0.8415, 0.947], ["O", 0.5149, 0.4983, 0.6259], ["O", 0.0607, 0.1163, 0.7865], ["O", 0.8222, 0.1599, 0.96], ["Dy", 0.6196, 0.5173, 0.7639], ["O", 0.9737, 0.2848, 0.9093], ["Dy", 0.7344, 0.3539, 0.7096], ["O", 0.1697, 0.8355, 0.6249], ["O", 0.5729, 0.2413, 0.8498], ["Dy", 0.9731, 0.517, 0.7616], ["O", 0.8061, 0.5069, 0.914], ["O", 0.8382, 0.468, 0.8411], ["O", 0.0194, 0.1774, 0.6696], ["O", 0.6724, 0.0555, 0.8498], ["O", 0.5215, 0.63, 0.6787], ["O", 0.4914, 0.0052, 0.9604], ["Mg", 0.1193, 0.4739, 0.8956], ["Mg", 0.1626, 0.1561, 0.644], ["O", 0.6598, 0.3305, 0.6249], ["Dy", 0.335, 0.4945, 0.6518], ["O", 0.5115, 0.3671, 0.9114], ["O", 0.1661, 0.3383, 0.9625], ["O", 0.7077, 0.5088, 0.6821], ["Dy", 0.8917, 0.6672, 0.8256], ["Dy", 0.0364, 0.2684, 0.7092], ["O", 0.7154, 0.6428, 0.8013], ["O", 0.3282, 0.8053, 0.6756], ["O", 0.013, 0.6735, 0.6766], ["O", 0.413, 0.4032, 0.7848], ["Dy", 0.2908, 0.1525, 0.7022], ["Dy", 0.6421, 0.9813, 0.9364], ["Mg", 0.6576, 0.7963, 0.6985], ["O", 0.9837, 0.8447, 0.9167], ["Mg", 0.5239, 0.468, 0.6964], ["Dy", 0.492, 0.9967, 0.7011], ["O", 0.5671, 0.7678, 0.8389], ["Dy", 0.4685, 0.1691, 0.9356], ["O", 0.3079, 0.1028, 0.7845], ["Dy", 0.7501, 0.2721, 0.8205], ["Dy", 0.6776, 0.4401, 0.8746], ["O", 0.8219, 0.8164, 0.6749], ["Dy", 0.3343, 0.2925, 0.8818], ["Mg", 0.2452, 0.2412, 0.768], ["O", 0.6204, 0.3116, 0.7875], ["O", 0.8204, 0.6651, 0.9611], ["Mg", 0.6625, 0.173, 0.6451], ["O", 0.0217, 0.5047, 0.6256], ["O", 0.6562, 0.8243, 0.6262], ["O", 0.369, 0.33, 0.6726], ["O", 0.2612, 0.1567, 0.8456], ["O", 0.1764, 0.0101, 0.669], ["O", 0.0006, 0.5195, 0.9598], ["O", 0.1477, 0.8224, 0.9591], ["Dy", 0.8708, 0.8442, 0.8789], ["O", 0.9073, 0.9934, 0.8446], ["O", 0.9998, 0.0215, 0.9603], ["Mg", 0.5844, 0.611, 0.8329], ["O", 0.0473, 0.8367, 0.8557], ["Mg", 0.555, 0.8578, 0.8706], ["O", 0.3415, 0.6701, 0.6258], ["O", 0.946, 0.275, 0.838], ["O", 0.0222, 0.892, 0.7351], ["O", 0.1645, 0.6959, 0.7457], ["Mg", 0.1496, 0.9931, 0.9426], ["Mg", 0.4948, 0.189, 0.7551], ["O", 0.5178, 0.4992, 0.9639], ["O", 0.7094, 0.7355, 0.734], ["Mg", 0.018, 0.8471, 0.6473], ["O", 0.3424, 0.6588, 0.9607], ["O", 0.4989, 0.1499, 0.6737], ["O", 0.7728, 0.0291, 0.7884], ["O", 0.7472, 0.6521, 0.8601], ["O", 0.2712, 0.4376, 0.8985], ["O", 0.0465, 0.811, 0.7957], ["Mg", 0.3279, 0.0037, 0.6448], ["Dy", 0.8769, 0.9402, 0.7577], ["Mg", 0.713, 0.9345, 0.8232], ["Mg", 0.9617, 0.6663, 0.9348], ["Dy", 0.1022, 0.006, 0.8206], ["Dy", 0.833, 0.3429, 0.9341], ["O", 0.9705, 0.4238, 0.7235], ["O", 0.3309, 0.1633, 0.6236], ["Mg", 0.004, 0.1935, 0.945], ["Mg", 0.6611, 0.4919, 0.9425], ["Dy", 0.8785, 0.7163, 0.7082], ["O", 0.4871, 0.431, 0.8518], ["Dy", 0.3495, 0.4852, 0.9415], ["O", 0.8968, 0.3154, 0.7819], ["O", 0.1675, 0.327, 0.625], ["O", 0.4989, 0.9994, 0.6265], ["O", 0.6544, 0.1676, 0.9093], ["O", 0.8411, 0.6784, 0.6261]]}, "definitions": "The barrier for holes is the channel's valence edge less the insulator's, and that for electrons is the insulator's conduction edge less the channel's. By our own rule, the glass's valence edge passes over one filled level for every 20 anions, which in oxides usually puts it 0.2 to 0.7 eV under the highest, and with nitrogen can put it further. Its conduction edge passes over up to as many empty levels that are spread over fewer than ten atoms.", "run_times": ["r²SCAN and HSE06 on the channel's crystal in our DFT code (4 atoms): 11 s on 16 vCPUs (Intel Xeon).", "melt, quench and vibrations of the glass with PET-MAD, 6 runs (108 atoms): 1,722 to 2,283 s each on 4 vCPUs (AMD EPYC).", "r²SCAN relaxation of the glass in our DFT code, 6 runs (108 atoms): 106 to 347 s each on 16 vCPUs (AMD EPYC, Intel Xeon).", "levels of the glass in our DFT code, once with HSE06 and twice with dielectric-dependent PBE0, 6 runs (108 atoms): 247 to 714 s each on 16 vCPUs (AMD EPYC, Intel Xeon).", "melt and quench of the insulator on the channel with PET-MAD, 10 runs (294 atoms): 1,310 to 3,561 s each on 16 vCPUs (AMD EPYC).", "r²SCAN relaxation of the stack in our DFT code, 10 runs (384 atoms): 302 to 1,383 s each on 16 vCPUs (AMD EPYC, Intel Xeon)."]}